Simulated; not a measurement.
{"material": "amorphous SiO₂/largely crystalline HfO₂ with an oxide layer of 75% Sm and 25% Al", "family": "dipole layers between amorphous silica and largely crystalline hafnia", "design": {"dopant": "Sm", "codopant": "Al", "share": 25}, "added_cations_1e14_per_cm2": {"Al": 1.81, "Sm": 5.44}, "method": "Learned potentials made this structure. NEP89 quenched the two films, and PET-MAD relaxed them, and then, with every mass set to 25 u, melted the middle of the stack at 5000 K, held it at 3200 K for 4.5 ps, cooled it to 1400 K in 9 ps and then to 100 K, and relaxed it. r²SCAN in our DFT code at 500 eV (PAW, Γ point, dipole correction) then relaxed it for up to 12 steps, towards 0.12 eV/Å. Atoms tagged 0 stayed where the potentials put them, and those tagged 2 moved as one body. The undoped stacks' and crystalline oxides' values were calculated beforehand in our DFT code, with the same PAW files. A threshold shift is the vacuum step of a blank, which is the same stack with a layer of HfO₂, less this stack's. The learned potential is poor for open 4f shells, so it melted Y in place of Sm, and only the DFT relaxation tells the two apart. There Sm is trivalent, with its 4f electrons held in the core, so their levels are left out of the gap.", "check_against_measurements": "This method missed its check: for six elements, differences between mean shifts were 0.32 V off, where 0.25 was allowed and predicting no change gives 0.44. That supports a large change's direction, and not its size. The other quantities are unchecked. Measured with Al alone, in other stacks: +40 mV for each 10¹⁴/cm² (Suarez-Segovia et al., IEEE Electron Device Letters), and +0.12 V for 0.56 nm of its oxide (Zheng et al., IEEE Transactions on Electron Devices, 2022). No measured shift was compared for Sm.", "limits": "There is no silicon channel, gate metal or fixed charge, and the layer was put at the interface by hand. The potentials have no explicit long-range electrostatics. PET-MAD's energies favour large dipoles more than r²SCAN's do, so it probably exaggerates differences between layers. The slab's free faces can set its gap. The melt's height is fixed by an assumed volume for each oxide, which the added thickness mostly repeats.", "note": "This is one small glass. Its step scatters from glass to glass by 0.6 to 1.2 V, depending on the layer, so only the mean of many is a prediction. A state's shares are as our DFT code divides it among the atoms, and another division would give other shares.", "caution": "Some of these results are doubtful; see the notes after them.", "zero_of_the_shifts": "The blank only adds HfO₂ to HfO₂, which should shift nothing, yet its vacuum step lies 0.26 ± 0.05 V from that of the stack with no layer, for an unknown cause. So the zero of these shifts is unsure by about that much, and those from the blank were mostly more negative than the measured ones.", "threshold_shift_of_all_cells_V": {"mean": -0.41, "standard_error": 0.08, "cells": 128, "mean_from_the_stack_with_no_layer": -0.145}, "r2SCAN": {"vacuum_step_hafnia_less_silica_eV": -0.631, "slab_gap_eV": 4.436, "highest_filled_state_shares": {"O": 0.95, "Si": 0.0, "Hf": 0.02, "Al": 0.01, "Sm": 0.02}, "lowest_empty_state_shares": {"O": 0.53, "Si": 0.04, "Hf": 0.19, "Al": 0.01, "Sm": 0.23}, "threshold_shift_V": -1.224, "largest_force_left_eV_per_angstrom": 0.175, "dopants": {"Al": {"effective_coordination_number": 3.97, "oxygen_bond_angstrom": 1.774, "share_of_its_oxygens_on_Si": 0.14, "share_of_its_oxygens_on_Hf": 0.71}, "Sm": {"effective_coordination_number": 5.41, "oxygen_bond_angstrom": 2.329, "share_of_its_oxygens_on_Si": 0.41, "share_of_its_oxygens_on_Hf": 0.56}}, "Si_O_Si_bridges": 44, "oxygens_on_one_Si": 8, "O_O_bonds": 0}, "structure_from_the_learned_potentials": {"cell_angstrom": [10.5, 10.5, 29.0], "elements": "O O O O O O O O O O Si O O Si O Si O Si Si Si O O Si O Si Si O O O O O O O O O Si Si Si Si O O O O Si Si Si Si O O O O O O Si O Si Si Si O Si Si O O O Si O O O O O O O Hf O O Hf O O O Hf Hf O Hf O Hf Hf Hf Hf O Hf O O Hf O O O Hf Hf Hf O O O O O O O O O O O O Hf Hf O Hf Hf O O O Hf O O Hf O O O O O Hf O O O O O O Hf O O Hf O O O O Hf O O O O Al O O Sm Sm O O Sm O Sm Sm Sm O O O Al", "tags": "00000010100110011001011100111000000101111111001101010010101110101011111111121122221111221121212211222221111222121122121111112121212212212211222211111111111111111111", "positions_angstrom": [[5.554, 1.892, 6.172], [6.562, 4.452, 5.663], [10.26, 9.547, 7.609], [0.335, 1.472, 8.728], [4.855, 10.169, 7.536], [3.696, 0.195, 5.195], [8.254, 5.619, 11.602], [0.95, 10.071, 5.282], [1.456, 8.2, 12.06], [6.982, 8.707, 7.637], [5.445, 3.518, 6.466], [3.674, 8.32, 13.761], [4.274, 2.002, 11.973], [2.313, 3.588, 6.099], [0.058, 5.784, 7.875], [3.536, 7.332, 9.678], [1.077, 5.535, 12.567], [0.138, 5.9, 6.26], [1.889, 1.726, 8.331], [4.39, 8.477, 12.315], [4.656, 7.613, 8.441], [2.06, 7.139, 9.033], [0.787, 7.073, 13.045], [8.009, 3.827, 9.663], [2.177, 0.62, 5.656], [10.296, 10.442, 8.938], [9.921, 3.579, 11.491], [2.224, 0.342, 11.884], [7.536, 3.077, 12.229], [8.821, 9.131, 5.578], [3.919, 3.954, 6.008], [5.776, 3.847, 8.056], [0.394, 7.495, 5.91], [2.238, 0.575, 7.264], [6.264, 9.827, 5.396], [6.681, 10.155, 13.025], [7.304, 8.705, 6.024], [2.844, 1.758, 11.329], [0.78, 6.152, 9.263], [9.644, 7.363, 12.72], [8.739, 10.488, 9.45], [6.227, 5.605, 10.033], [3.678, 8.519, 10.811], [0.938, 4.252, 11.545], [7.601, 5.665, 6.106], [6.919, 4.729, 8.86], [7.65, 9.706, 10.343], [5.224, 9.856, 12.464], [7.612, 5.646, 7.728], [3.829, 5.98, 10.524], [9.173, 5.46, 5.659], [10.297, 10.192, 12.573], [2.057, 3.175, 7.647], [10.387, 9.056, 6.066], [0.683, 9.727, 10.076], [5.102, 0.3, 6.052], [5.245, 5.818, 11.327], [5.566, 8.991, 8.402], [1.215, 4.81, 10.048], [1.054, 9.74, 11.665], [8.36, 4.04, 11.243], [7.103, 7.134, 5.569], [5.489, 7.249, 12.133], [1.957, 2.213, 5.233], [8.988, 7.014, 11.266], [1.336, 4.87, 5.75], [6.13, 9.619, 9.787], [1.121, 4.427, 19.639], [1.889, 3.003, 11.848], [10.147, 6.863, 10.17], [2.784, 1.685, 9.686], [7.603, 0.078, 11.726], [1.379, 2.936, 18.229], [0.066, 1.322, 17.921], [8.27, 7.051, 20.118], [1.327, 7.22, 22.272], [10.248, 3.801, 17.251], [4.219, 0.232, 15.415], [8.326, 5.854, 23.748], [10.077, 4.555, 23.377], [4.829, 1.971, 22.275], [4.829, 5.851, 23.744], [10.014, 5.663, 19.69], [8.358, 1.217, 20.087], [10.236, 0.42, 19.62], [8.294, 8.049, 18.107], [6.575, 9.804, 23.374], [6.58, 4.558, 23.375], [4.674, 9.686, 19.358], [6.514, 0.45, 19.629], [6.575, 8.331, 21.982], [8.355, 4.602, 19.257], [1.326, 1.969, 22.276], [4.804, 4.434, 19.949], [1.326, 8.66, 23.797], [8.325, 0.602, 23.752], [4.673, 8.047, 18.143], [10.197, 2.116, 15.885], [10.075, 9.805, 23.375], [3.078, 3.08, 21.991], [10.077, 3.081, 21.989], [8.324, 8.66, 23.794], [4.83, 3.411, 23.801], [3.123, 6.792, 18.2], [9.953, 6.714, 18.01], [4.844, 6.988, 20.101], [6.482, 6.991, 18.094], [4.823, 0.602, 23.747], [10.077, 8.331, 21.985], [3.077, 8.332, 21.985], [1.557, 9.733, 19.637], [8.326, 7.219, 22.27], [2.995, 5.496, 19.684], [7.711, 5.349, 15.635], [4.826, 7.219, 22.27], [3.078, 4.555, 23.377], [1.303, 6.92, 20.141], [1.328, 5.85, 23.745], [1.408, 1.8, 20.089], [6.49, 5.631, 19.634], [8.089, 2.442, 16.284], [3.243, 1.522, 18.019], [4.836, 3.104, 18.357], [10.137, 2.958, 14.173], [8.328, 3.412, 23.802], [7.041, 9.698, 18.144], [10.074, 5.802, 21.789], [3.066, 4.093, 18.099], [8.327, 1.968, 22.277], [2.897, 8.957, 16.959], [1.326, 3.409, 23.805], [3.069, 0.553, 21.79], [4.815, 1.73, 20.164], [3.077, 5.804, 21.791], [10.072, 0.553, 21.792], [3.115, 0.418, 19.71], [4.826, 8.659, 23.798], [6.574, 0.553, 21.791], [8.171, 4.217, 17.115], [9.754, 9.272, 18.663], [1.324, 0.6, 23.749], [6.578, 5.803, 21.787], [6.58, 3.082, 21.988], [3.075, 9.806, 23.375], [9.407, 0.469, 15.048], [1.767, 2.227, 16.086], [8.36, 8.117, 16.118], [6.273, 1.674, 18.138], [3.405, 1.59, 16.18], [6.272, 4.407, 17.906], [5.275, 4.758, 12.496], [1.258, 8.112, 18.195], [9.588, 8.936, 14.484], [8.044, 8.191, 10.749], [4.865, 2.615, 16.047], [9.152, 1.611, 12.98], [6.787, 1.014, 13.92], [6.567, 0.82, 16.206], [6.737, 7.111, 15.054], [5.536, 2.878, 13.364], [0.834, 7.555, 14.559], [5.203, 8.192, 16.124], [7.356, 8.917, 13.803], [3.778, 9.03, 15.411]]}, "structure_after_r2SCAN": {"cell_angstrom": [10.5, 10.5, 29.0], "elements": "O O O O O O O O O O Si O O Si O Si O Si Si Si O O Si O Si Si O O O O O O O O O Si Si Si Si O O O O Si Si Si Si O O O O O O Si O Si Si Si O Si Si O O O Si O O O O O O O Hf O O Hf O O O Hf Hf O Hf O Hf Hf Hf Hf O Hf O O Hf O O O Hf Hf Hf O O O O O O O O O O O O Hf Hf O Hf Hf O O O Hf O O Hf O O O O O Hf O O O O O O Hf O O Hf O O O O Hf O O O O Al O O Sm Sm O O Sm O Sm Sm Sm O O O Al", "tags": "00000010100110011001011100111000000101111111001101010010101110101011111111121122221111221121212211222221111222121122121111112121212212212211222211111111111111111111", "positions_angstrom": [[5.554, 1.892, 6.172], [6.562, 4.452, 5.663], [10.26, 9.547, 7.609], [0.335, 1.472, 8.728], [4.855, 10.169, 7.536], [3.696, 0.195, 5.195], [8.171, 5.735, 11.573], [0.95, 10.071, 5.282], [1.497, 8.186, 12.03], [6.982, 8.707, 7.637], [5.445, 3.518, 6.466], [3.74, 8.214, 13.552], [4.208, 2.222, 12.054], [2.313, 3.588, 6.099], [0.058, 5.784, 7.875], [3.527, 7.34, 9.64], [1.19, 5.509, 12.539], [0.138, 5.9, 6.26], [1.889, 1.726, 8.331], [4.402, 8.588, 12.132], [4.656, 7.613, 8.441], [2.083, 7.094, 8.964], [0.891, 7.038, 13.021], [8.051, 3.883, 9.635], [2.177, 0.62, 5.656], [10.296, 10.442, 8.938], [9.884, 3.741, 11.456], [2.304, 0.309, 11.863], [7.47, 3.202, 12.159], [8.821, 9.131, 5.578], [3.919, 3.954, 6.008], [5.776, 3.847, 8.056], [0.394, 7.495, 5.91], [2.238, 0.575, 7.264], [6.264, 9.827, 5.396], [6.568, 10.281, 12.899], [7.304, 8.705, 6.024], [2.857, 1.779, 11.346], [0.83, 6.097, 9.239], [9.731, 7.293, 12.682], [8.737, 10.535, 9.406], [6.181, 5.56, 10.026], [3.631, 8.603, 10.673], [0.947, 4.248, 11.513], [7.601, 5.665, 6.106], [6.919, 4.729, 8.86], [7.671, 9.712, 10.283], [5.111, 10.023, 12.311], [7.612, 5.646, 7.728], [3.824, 6.053, 10.59], [9.173, 5.46, 5.659], [10.33, 10.165, 12.514], [2.057, 3.175, 7.647], [10.387, 9.056, 6.066], [0.703, 9.716, 10.049], [5.102, 0.3, 6.052], [5.282, 5.943, 11.321], [5.566, 8.991, 8.402], [1.305, 4.769, 10.015], [1.104, 9.735, 11.635], [8.32, 4.152, 11.223], [7.103, 7.134, 5.569], [5.615, 7.472, 11.874], [1.957, 2.213, 5.233], [9.055, 7.034, 11.222], [1.336, 4.87, 5.75], [6.143, 9.596, 9.775], [1.147, 4.041, 19.446], [1.726, 2.891, 11.814], [10.214, 6.79, 10.168], [2.792, 1.694, 9.688], [7.564, 0.085, 11.637], [1.392, 2.6, 18.035], [0.032, 1.035, 17.65], [8.309, 6.703, 19.78], [1.311, 6.831, 21.926], [10.296, 3.572, 17.075], [4.387, 0.014, 15.215], [8.311, 5.465, 23.402], [10.061, 4.166, 23.031], [4.813, 1.582, 21.929], [4.813, 5.462, 23.398], [10.021, 5.255, 19.344], [8.33, 0.79, 19.723], [10.213, 0.002, 19.258], [8.262, 7.626, 17.773], [6.559, 9.415, 23.028], [6.564, 4.169, 23.029], [4.672, 9.3, 19.134], [6.45, 0.085, 19.304], [6.56, 7.942, 21.636], [8.332, 4.234, 18.983], [1.31, 1.58, 21.931], [4.796, 4.069, 19.618], [1.31, 8.271, 23.452], [8.309, 0.213, 23.406], [4.728, 7.698, 17.864], [10.205, 1.962, 15.723], [10.059, 9.416, 23.029], [3.062, 2.692, 21.645], [10.061, 2.692, 21.643], [8.308, 8.272, 23.448], [4.814, 3.022, 23.456], [3.188, 6.427, 17.815], [9.841, 6.249, 17.602], [4.814, 6.612, 19.778], [6.484, 6.562, 17.81], [4.808, 0.213, 23.401], [10.061, 7.942, 21.639], [3.061, 7.943, 21.639], [1.507, 9.344, 19.257], [8.31, 6.83, 21.924], [3.013, 5.168, 19.346], [7.294, 4.85, 15.13], [4.81, 6.831, 21.925], [3.062, 4.166, 23.031], [1.276, 6.553, 19.736], [1.312, 5.461, 23.4], [1.387, 1.388, 19.783], [6.482, 5.22, 19.333], [8.097, 2.263, 16.205], [3.202, 1.197, 17.72], [4.822, 2.754, 17.998], [10.062, 2.976, 14.107], [8.312, 3.023, 23.456], [6.987, 9.251, 17.885], [10.058, 5.413, 21.444], [3.033, 3.766, 17.816], [8.311, 1.58, 21.931], [3.05, 8.763, 16.773], [1.31, 3.02, 23.459], [3.054, 0.164, 21.445], [4.782, 1.361, 19.83], [3.061, 5.415, 21.445], [10.057, 0.164, 21.446], [3.088, 0.009, 19.363], [4.811, 8.27, 23.452], [6.558, 0.164, 21.445], [8.149, 4.087, 16.761], [9.728, 8.959, 18.08], [1.308, 0.212, 23.403], [6.563, 5.414, 21.442], [6.564, 2.693, 21.642], [3.06, 9.418, 23.03], [9.203, 0.391, 14.924], [1.737, 1.83, 15.766], [8.219, 7.655, 15.774], [6.159, 1.23, 17.754], [3.41, 1.314, 15.894], [6.312, 4.003, 17.614], [5.376, 5.141, 12.691], [1.256, 7.716, 17.696], [9.547, 8.821, 14.445], [8.172, 8.239, 10.687], [4.646, 2.579, 15.803], [9.121, 1.648, 12.777], [6.757, 1.139, 13.748], [6.912, 0.295, 15.931], [6.528, 6.762, 14.389], [5.529, 3.093, 13.627], [0.941, 7.476, 14.553], [5.227, 7.821, 15.833], [7.176, 9.075, 13.787], [3.904, 8.836, 15.223]]}, "notes_on_the_results": {"known_limit": "Where our DFT code holds a lanthanide's 4f shell in the core, it uses pslibrary's PAW files with an added f projector. That projector was set by agreement with VASP, so a repeat in VASP isn't wholly independent. "}, "run_times": ["melt and quench of 2 cells with the learned potential PET-MAD, 64 runs (164 atoms): 2,030 to 4,439 s each on 4 vCPUs (AMD EPYC, Intel Xeon).", "r²SCAN relaxation in our DFT code, 128 runs (164 atoms): 111 to 1,265 s each on 16 vCPUs (AMD EPYC, Intel Xeon).", "HSE06 single point in our DFT code, 4 runs (164 atoms): 467 to 897 s each on 16 vCPUs (AMD EPYC, Intel Xeon)."]}